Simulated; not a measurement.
{"material": "TaSi₂ on BP(001)", "family": "semiconductors under one contact", "design": {"semiconductor": "BP", "face": "(001)", "contact": "TaSi2"}, "name": "TaSi₂ on BP(001)", "semiconductor": "BP", "semiconductor_face": "(001)", "contact": "TaSi2", "contact_structure": "CrSi₂ type", "contact_space_group": "P6_222", "spin": "none, so any magnetic order is left out", "terminating_element": null, "segregated_element": null, "method": "Periodic cells of alternating semiconductor and contact, each with two interfaces and its own orientation of the contact, which takes the strain. The learned potential PET-MAD chose each cell's endings and arrangement. Our DFT code then relaxed all but the semiconductor's middle in r²SCAN (PAW, 480 eV). A barrier joins r²SCAN's Fermi level to the bulk's HSE06 band edges through the electrostatic potential in that middle, with spin–orbit coupling in the valence edge. It and the interface energy are means of the cell's two interfaces. The interface energy is against the bulk semiconductor and the strained contact, whose strain energy is the learned potential's, at the chemical potentials given, which are in the middle of any range that is left free, and against the pure element for any added atoms. That with no reservoir has each cell at the potentials that favour it least, of those that the two crystals allow. A relaxation has settled once its forces are under 0.12 eV/Å and the next step promises under 0.03 eV, or once they are under 0.35 eV/Å and two steps have gained under 0.03 eV.", "check_against_measurements": {"summary": "The calculated electron barriers were compared with 84 published values, for cleanly laid metals and a few silicides on 16 semiconductors, and their difference between two semiconductors under one contact was 0.42 eV off (root mean square), or 0.38 eV without two partly finished cases. Diamond, SiC, GaN and ZnO were then set aside, as their barriers had been 0.6 to 1.2 eV off in separate checks of changing the contact, and on the other eleven it was 0.30 eV off, against 0.58 eV for predicting none, with barriers that were 0.16 eV too low on average, and nearly 0.4 eV on ZnS, ZnTe and CdTe. The difference between two contacts on one III–V crystal was worse than predicting none, and so was that between two nitrides or other such compounds on Si or Ge. On Ge, counting a later comparison, six of the seven contacts that were calculated under 0.35 eV measure 0.49 to 0.60. The ordered alloys, InAs, GaSb, AlSb, AlP, BP, BAs, BeTe, CdSe, the polar faces of CdS, compound contacts on any of these but Si and Ge, hole barriers, interface energies and the effect of changing the face are unchecked.", "properties": {"electron barrier": {"bar": "missed, with an error in a change of 0.42 eV, against a bar of 0.40 and 1.50 for predicting no change, once two partly finished cases are counted", "least_change_taken_as_resolved": "0.45 eV"}}, "failed": {"a barrier's change between two contacts on one III–V crystal": "an error in a change of 0.22 eV, against a bar of 0.40 and 0.17 for predicting no change", "a barrier's change between two nitrides or other such compounds on Si or Ge": "an error in a change of 0.36 eV, against a bar of 0.40 and 0.26 for predicting no change"}}, "notes": ["with one cell, the barrier is that of the arrangement found, and another search could give a different one", "every interface is clean and at 0 K; the search lets the outer 3 to 4 Å of each crystal mix, which for a reactive metal can take up most or all of the contact, as that may be only 11 Å thick", "the search is short and can miss the lowest arrangement, and the barriers have no image lowering or band bending", "the k-mesh is shifted to leave out the zone's centre, so states at a band's very edge aren't sampled; a negative barrier means that the Fermi level lies in the band, and its size is rough", "VASP supplied the band edges' small steps from the k-mesh to the true extrema, and the spin–orbit shift"], "caution": "Some of these results are doubtful; see the notes after them.", "electron_barrier_eV": 1.15, "hole_barrier_eV": 0.79, "hse06_band_gap_eV": 1.95, "interface_energy_J_per_m2": 1.92, "interface_energy_with_no_reservoir_J_per_m2": 2.67, "values_are": "means over the cells", "cells_without_a_result": 0, "barrier_standard_error_eV": 0.17, "barrier_standard_error_is": "from the difference between a cell's two interfaces", "chemical_potentials_against_the_elements_eV": {"B": -0.48, "P": -0.48, "Ta": -0.69, "Si": -0.35}, "cells": [{"contact_face": "(10-10)", "contact_strains_percent": [0.6, -2.2], "area_angstrom2": 61.6, "formula": "B60P67Si37Ta22", "electron_barrier_eV": 1.15, "hole_barrier_eV": 0.79, "interface_energy_J_per_m2": 1.92, "rough_electron_barriers_at_the_semiconductors_upper_and_lower_faces_from_the_field_in_its_middle_eV": [0.98, 1.32], "k_mesh": [4, 4, 1], "largest_force_eV_per_angstrom": 0.102, "relaxation_settled": true, "thickest_mixed_layer_angstrom": 0.0, "contact_atoms": 59, "contact_atoms_over_3.6_angstrom_from_the_semiconductors": 40, "structure_from_the_learned_potential": {"lattice_angstrom": [[6.409, 0.0, 0.0], [0.0, 9.614, 0.0], [-2.777, -3.676, 39.034]], "species": ["Si", "Si", "Si", "Si", "Ta", "Ta", "Si", "Si", "Si", "Si", "Si", "Si", "Ta", "Ta", "Ta", "Ta", "P", "P", "P", "P", "P", "P", "P", "B", "B", "B", "B", "B", "B", "P", "P", "P", "P", "P", "P", "B", "B", "B", "B", "B", "B", "P", "P", "P", "P", "P", "P", "B", "B", "B", "B", "B", "B", "P", "P", "P", "P", "P", "P", "B", "B", "B", "B", "B", "B", "P", "P", "P", "P", "P", "P", "B", "B", "B", "B", "B", "B", "P", "P", "P", "P", "P", "P", "B", "B", "B", "B", "B", "B", "P", "P", "P", "P", "P", "P", "B", "B", "B", "B", "B", "B", "P", "P", "P", "P", "P", "P", "B", "B", "B", "B", "B", "B", "P", "P", "P", "P", "P", "P", "B", "B", "B", "B", "B", "B", "P", "P", "P", "P", "P", "P", "B", "B", "B", "B", "B", "B", "P", "P", "P", "P", "P", "P", "Si", "Si", "Ta", "Ta", "Ta", "Ta", "Si", "Si", "Si", "Si", "Si", "Ta", "Ta", "Si", "Si", "Si", "Si", "Si", "Si", "Ta", "Ta", "Ta", "Ta", "Si", "Si", "Si", "Si", "Si", "Si", "Ta", "Ta", "Si", "Si", "Si", "Si", "Si", "Si", "Ta", "Ta", "Ta", "Ta", "Si", "Si"], "cartesian_positions_angstrom": [[5.883, 0.24, -14.919], [1.608, 2.77, -14.91], [1.567, 7.568, -14.903], [5.877, 5.063, -14.865], [3.714, 6.328, -14.265], [3.776, 1.533, -14.227], [1.65, 0.187, -13.629], [5.91, 2.825, -13.494], [5.834, 7.559, -13.486], [1.576, 5.055, -13.479], [3.704, 4.0, -12.974], [3.725, 8.66, -12.928], [1.703, 2.494, -12.254], [5.912, 0.346, -12.246], [1.574, 7.502, -12.227], [5.794, 5.192, -12.126], [4.017, 1.793, -11.548], [1.514, 9.474, -10.428], [4.857, 3.499, -10.293], [4.818, 8.981, -10.202], [4.827, 6.659, -10.149], [1.57, 6.038, -10.119], [1.631, 3.722, -10.114], [3.167, 9.542, -9.216], [0.002, 9.507, -9.114], [0.008, 3.254, -9.081], [3.261, 3.374, -9.073], [3.221, 6.391, -9.021], [6.399, 6.379, -8.974], [3.226, 1.615, -8.097], [0.006, 1.573, -8.047], [3.143, 8.015, -7.943], [0.04, 7.988, -7.891], [6.361, 4.796, -7.857], [3.253, 4.844, -7.842], [1.622, 1.588, -6.896], [4.81, 1.6, -6.886], [4.794, 8.015, -6.818], [1.602, 4.811, -6.773], [1.607, 8.011, -6.753], [4.81, 4.816, -6.707], [1.607, 3.178, -5.695], [1.601, 6.408, -5.638], [1.614, 0.02, -5.683], [4.804, 3.176, -5.671], [4.804, 6.431, -5.636], [4.804, 0.014, -5.702], [3.211, 0.01, -4.544], [3.202, 3.19, -4.539], [3.203, 6.413, -4.513], [6.41, 0.011, -4.552], [6.413, 3.189, -4.544], [6.408, 6.418, -4.515], [3.205, 1.602, -3.399], [3.205, 4.807, -3.399], [3.205, 8.012, -3.399], [6.409, 1.602, -3.399], [6.409, 4.807, -3.399], [6.409, 8.012, -3.399], [4.807, 8.012, -2.266], [4.807, 1.602, -2.266], [4.807, 4.807, -2.266], [1.602, 8.012, -2.266], [1.602, 1.602, -2.266], [1.602, 4.807, -2.266], [4.807, 9.614, -1.133], [4.807, 3.205, -1.133], [4.807, 6.409, -1.133], [1.602, 9.614, -1.133], [1.602, 3.205, -1.133], [1.602, 6.409, -1.133], [0.0, 6.409, 0.0], [0.0, 0.0, 0.0], [0.0, 3.205, 0.0], [3.205, 6.409, 0.0], [3.205, 0.0, 0.0], [3.205, 3.205, 0.0], [0.0, 8.012, 1.133], [0.0, 1.602, 1.133], [0.0, 4.807, 1.133], [3.205, 8.012, 1.133], [3.205, 1.602, 1.133], [3.205, 4.807, 1.133], [1.602, 4.807, 2.266], [1.602, 8.012, 2.266], [1.602, 1.602, 2.266], [4.807, 4.807, 2.266], [4.807, 8.012, 2.266], [4.807, 1.602, 2.266], [1.602, 6.409, 3.399], [1.602, 0.0, 3.399], [1.602, 3.205, 3.399], [4.807, 6.409, 3.399], [4.807, 0.0, 3.399], [4.807, 3.205, 3.399], [3.204, 3.204, 4.538], [3.204, 6.408, 4.543], [3.204, 0.0, 4.538], [0.0, 3.205, 4.529], [-0.0, 6.409, 4.535], [0.001, -0.0, 4.528], [3.204, 4.802, 5.682], [3.203, 8.015, 5.679], [3.203, 1.602, 5.675], [-0.002, 4.803, 5.667], [0.0, 8.016, 5.665], [-0.002, 1.601, 5.655], [4.821, 1.601, 6.797], [1.585, 1.601, 6.798], [4.816, 8.021, 6.806], [4.815, 4.799, 6.812], [1.591, 4.799, 6.811], [1.593, 8.015, 6.81], [4.825, 6.415, 7.928], [1.6, 6.406, 7.938], [1.578, 3.188, 7.944], [4.82, 3.184, 7.945], [1.577, 0.012, 7.945], [4.816, 0.014, 7.946], [3.196, 3.17, 9.03], [3.193, 0.031, 9.038], [3.222, 6.414, 9.041], [0.003, 6.409, 9.087], [6.4, 0.009, 9.128], [6.404, 3.186, 9.133], [3.238, 4.764, 10.111], [3.213, 8.057, 10.135], [3.162, 1.603, 10.211], [0.014, 4.823, 10.247], [0.006, 7.995, 10.248], [6.374, 1.59, 10.323], [1.688, 4.807, 11.27], [4.782, 8.009, 11.318], [4.782, 4.785, 11.327], [1.643, 8.049, 11.33], [4.701, 1.59, 11.404], [1.606, 1.594, 11.449], [2.114, 6.431, 12.314], [4.398, 6.403, 12.391], [1.801, 3.275, 12.468], [4.628, 9.566, 12.539], [1.785, 9.573, 12.568], [4.63, 3.208, 12.584], [0.363, 3.817, 14.173], [1.422, 6.018, 14.382], [5.207, 1.528, 14.509], [3.144, 8.649, 14.512], [3.053, 3.784, 14.586], [5.321, 6.228, 14.681], [0.938, 0.226, 15.155], [3.065, 1.374, 15.77], [5.272, 8.696, 15.81], [3.169, 6.181, 15.93], [5.191, 3.952, 15.984], [0.942, 2.593, 16.509], [0.984, 7.488, 16.529], [3.039, 3.892, 17.23], [3.123, 8.736, 17.18], [5.207, 1.374, 17.183], [5.289, 6.204, 17.274], [0.957, 5.032, 17.839], [0.957, 0.244, 17.798], [3.078, 6.246, 18.608], [3.086, 1.439, 18.595], [5.231, 3.836, 18.621], [5.239, 8.654, 18.604], [0.951, 2.634, 19.346], [0.958, 7.453, 19.351], [3.084, 3.776, 20.012], [3.093, 8.596, 20.008], [5.232, 6.308, 20.008], [5.222, 1.493, 20.013], [0.958, 5.041, 20.664], [0.955, 0.239, 20.662], [3.092, 6.304, 21.322], [3.09, 1.496, 21.325], [5.227, 3.787, 21.327], [5.228, 8.593, 21.322], [0.963, 7.452, 21.982], [0.949, 2.639, 21.981], [3.092, 8.651, 22.737], [3.08, 3.836, 22.729], [5.24, 6.242, 22.713], [5.224, 1.439, 22.742], [0.956, 5.05, 23.51], [0.96, 0.25, 23.492]]}, "structure_relaxed_in_r2scan": {"lattice_angstrom": [[6.409, 0.0, 0.0], [0.0, 9.614, 0.0], [-2.776, -3.706, 39.131]], "species": ["Si", "Si", "Si", "Si", "Ta", "Ta", "Si", "Si", "Si", "Si", "Si", "Si", "Ta", "Ta", "Ta", "Ta", "P", "P", "P", "P", "P", "P", "P", "B", "B", "B", "B", "B", "B", "P", "P", "P", "P", "P", "P", "B", "B", "B", "B", "B", "B", "P", "P", "P", "P", "P", "P", "B", "B", "B", "B", "B", "B", "P", "P", "P", "P", "P", "P", "B", "B", "B", "B", "B", "B", "P", "P", "P", "P", "P", "P", "B", "B", "B", "B", "B", "B", "P", "P", "P", "P", "P", "P", "B", "B", "B", "B", "B", "B", "P", "P", "P", "P", "P", "P", "B", "B", "B", "B", "B", "B", "P", "P", "P", "P", "P", "P", "B", "B", "B", "B", "B", "B", "P", "P", "P", "P", "P", "P", "B", "B", "B", "B", "B", "B", "P", "P", "P", "P", "P", "P", "B", "B", "B", "B", "B", "B", "P", "P", "P", "P", "P", "P", "Si", "Si", "Ta", "Ta", "Ta", "Ta", "Si", "Si", "Si", "Si", "Si", "Ta", "Ta", "Si", "Si", "Si", "Si", "Si", "Si", "Ta", "Ta", "Ta", "Ta", "Si", "Si", "Si", "Si", "Si", "Si", "Ta", "Ta", "Si", "Si", "Si", "Si", "Si", "Si", "Ta", "Ta", "Ta", "Ta", "Si", "Si"], "cartesian_positions_angstrom": [[5.845, 0.236, -14.942], [1.577, 2.778, -14.935], [1.534, 7.586, -14.912], [5.854, 5.071, -14.885], [3.685, 6.333, -14.321], [3.746, 1.538, -14.259], [1.615, 0.187, -13.668], [5.882, 2.871, -13.532], [5.803, 7.591, -13.514], [1.561, 5.048, -13.482], [3.681, 4.02, -13.024], [3.678, 8.66, -12.99], [1.648, 2.501, -12.276], [5.87, 0.379, -12.298], [1.505, 7.511, -12.196], [5.793, 5.2, -12.133], [3.966, 1.812, -11.588], [1.511, 9.473, -10.413], [4.846, 3.499, -10.308], [4.83, 9.017, -10.204], [4.845, 6.673, -10.149], [1.585, 6.069, -10.093], [1.618, 3.713, -10.117], [3.174, 9.543, -9.216], [0.016, 9.5, -9.103], [-0.005, 3.24, -9.09], [3.26, 3.366, -9.085], [3.234, 6.395, -9.027], [6.406, 6.385, -8.965], [3.229, 1.613, -8.092], [0.004, 1.571, -8.04], [3.153, 8.014, -7.94], [0.045, 7.987, -7.873], [6.36, 4.793, -7.864], [3.253, 4.844, -7.853], [1.622, 1.591, -6.895], [4.809, 1.6, -6.883], [4.798, 8.011, -6.809], [1.602, 4.808, -6.78], [1.612, 8.006, -6.748], [4.81, 4.813, -6.714], [1.61, 3.18, -5.696], [1.604, 6.404, -5.638], [1.616, 0.02, -5.683], [4.805, 3.176, -5.672], [4.806, 6.426, -5.638], [4.804, 0.014, -5.7], [3.211, 0.01, -4.541], [3.203, 3.19, -4.539], [3.205, 6.409, -4.514], [6.41, 0.011, -4.55], [6.415, 3.19, -4.543], [6.41, 6.416, -4.515], [3.205, 1.602, -3.399], [3.205, 4.807, -3.399], [3.205, 8.012, -3.399], [6.409, 1.602, -3.399], [6.409, 4.807, -3.399], [6.409, 8.012, -3.399], [4.807, 8.012, -2.266], [4.807, 1.602, -2.266], [4.807, 4.807, -2.266], [1.602, 8.012, -2.266], [1.602, 1.602, -2.266], [1.602, 4.807, -2.266], [4.807, 9.614, -1.133], [4.807, 3.205, -1.133], [4.807, 6.409, -1.133], [1.602, 9.614, -1.133], [1.602, 3.205, -1.133], [1.602, 6.409, -1.133], [0.0, 6.409, 0.0], [0.0, 0.0, 0.0], [0.0, 3.205, 0.0], [3.205, 6.409, 0.0], [3.205, 0.0, 0.0], [3.205, 3.205, 0.0], [0.0, 8.012, 1.133], [0.0, 1.602, 1.133], [0.0, 4.807, 1.133], [3.205, 8.012, 1.133], [3.205, 1.602, 1.133], [3.205, 4.807, 1.133], [1.602, 4.807, 2.266], [1.602, 8.012, 2.266], [1.602, 1.602, 2.266], [4.807, 4.807, 2.266], [4.807, 8.012, 2.266], [4.807, 1.602, 2.266], [1.602, 6.409, 3.399], [1.602, 0.0, 3.399], [1.602, 3.205, 3.399], [4.807, 6.409, 3.399], [4.807, 0.0, 3.399], [4.807, 3.205, 3.399], [3.206, 3.206, 4.538], [3.207, 6.411, 4.542], [3.206, 0.004, 4.538], [0.002, 3.208, 4.531], [0.001, 6.413, 4.535], [0.003, 0.003, 4.53], [3.21, 4.806, 5.677], [3.211, 8.02, 5.676], [3.21, 1.606, 5.676], [0.005, 4.81, 5.666], [0.007, 8.019, 5.666], [0.005, 1.606, 5.657], [4.828, 1.609, 6.8], [1.594, 1.607, 6.799], [4.823, 8.026, 6.804], [4.822, 4.808, 6.808], [1.6, 4.808, 6.808], [1.604, 8.02, 6.812], [4.835, 6.422, 7.925], [1.614, 6.413, 7.943], [1.591, 3.201, 7.938], [4.831, 3.198, 7.943], [1.594, 0.018, 7.943], [4.828, 0.02, 7.942], [3.205, 3.186, 9.029], [3.21, 0.041, 9.042], [3.243, 6.42, 9.047], [0.01, 6.42, 9.084], [6.414, 0.018, 9.121], [6.421, 3.201, 9.125], [3.258, 4.773, 10.128], [3.241, 8.063, 10.136], [3.196, 1.626, 10.205], [0.024, 4.835, 10.237], [0.018, 8.009, 10.235], [6.404, 1.604, 10.307], [1.693, 4.829, 11.27], [4.795, 8.026, 11.325], [4.806, 4.781, 11.338], [1.66, 8.057, 11.318], [4.74, 1.615, 11.413], [1.638, 1.613, 11.427], [2.132, 6.452, 12.332], [4.431, 6.412, 12.393], [1.774, 3.295, 12.44], [4.685, 9.6, 12.512], [1.835, 9.579, 12.515], [4.751, 3.229, 12.638], [0.324, 3.779, 14.128], [1.37, 5.993, 14.399], [5.195, 1.45, 14.526], [3.122, 8.612, 14.485], [3.077, 3.822, 14.529], [5.276, 6.192, 14.708], [0.927, 0.167, 15.214], [3.042, 1.345, 15.786], [5.231, 8.679, 15.842], [3.128, 6.145, 15.941], [5.175, 3.965, 16.0], [0.897, 2.578, 16.499], [0.934, 7.44, 16.579], [3.004, 3.876, 17.214], [3.09, 8.715, 17.198], [5.162, 1.333, 17.185], [5.241, 6.156, 17.301], [0.917, 5.001, 17.874], [0.923, 0.233, 17.819], [3.043, 6.231, 18.642], [3.055, 1.425, 18.63], [5.183, 3.794, 18.654], [5.205, 8.629, 18.633], [0.915, 2.606, 19.393], [0.917, 7.426, 19.403], [3.049, 3.742, 20.068], [3.06, 8.57, 20.056], [5.187, 6.289, 20.066], [5.188, 1.475, 20.061], [0.919, 5.014, 20.699], [0.92, 0.214, 20.705], [3.051, 6.289, 21.366], [3.064, 1.467, 21.37], [5.182, 3.748, 21.369], [5.193, 8.569, 21.362], [0.926, 7.433, 22.008], [0.917, 2.614, 21.994], [3.061, 8.609, 22.804], [3.043, 3.8, 22.793], [5.198, 6.236, 22.774], [5.202, 1.424, 22.802], [0.912, 5.021, 23.557], [0.935, 0.232, 23.556]]}}], "notes_on_the_results": {"notes": ["in cell 1 the two interfaces together are rich in the semiconductor's anions, as the search could choose among a face's endings and add atoms; a real contact with fewer to draw on could have another barrier", "the search could add or remove atoms at the chemical potentials given, as if from a reservoir, and the interface energy includes what that gained; had the two crystals been their only source, with pure elements left over, the same cells would give 2.67 J/m², or less if those elements reacted in turn"]}, "run_times": ["structure search with the learned potential PET-MAD (186 atoms): 1,465 s on 16 vCPUs (AMD EPYC).", "r²SCAN relaxation in our DFT code (186 atoms): 124 s on 16 vCPUs (AMD EPYC).", "r²SCAN single point in our DFT code (186 atoms): 992 s on 16 vCPUs (Intel Xeon)."]}